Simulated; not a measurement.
{"material": "amorphous Sc₀.₉Ti₀.₁O₁.₅₅ on GaN", "family": "amorphous insulators on GaN and silicon carbide", "design": {"channel": "GaN", "host": "Sc", "guest": "Ti", "share": 0.1, "nitrogen": 0}, "what": "one periodic stack of amorphous Sc₀.₉Ti₀.₁O₁.₅₅ and GaN(0001), with two interfaces", "formula": "Ga120Sc40Ti4H18N120O77", "method": "Quenched from the melt with the learned potential PET-MAD, and partly relaxed in r²SCAN with the channel's inner planes held. The barriers use this stack's line-up, HSE06 edges for the channel, and dielectric-dependent PBE0 edges for the vibrating glass. The channel is two mirrored halves, whose backs are capped with hydrogen and face each other across a gap.", "check_against_measurements": {"summary": "Barriers for holes were compared with 18 photoemission values from three groups, mostly of simple oxides on GaN. A change of insulator within one group's values was 0.63 eV off, against 1.03 eV for predicting no change, but among the metal oxides alone it was hardly better than predicting no change. Barriers for electrons failed the same check (1.6 eV off, no better than no change), and oxynitrides, the interface's own dipole and the other properties are unchecked.", "properties": {"barrier for holes": {"bar": "missed, with an error in a change of 0.63 eV, where 0.5 was allowed and predicting no change gives 1.03", "least_change_taken_as_resolved": "0.65 eV"}}, "failed": {"barrier for electrons": "an error in a change of 1.63 eV, against a bar of 0.50 and 1.60 for predicting no change"}}, "known_limit": "Against 12 measured cases on GaN and SiC, ten of this method's conduction edges were within about 0.8 eV, as often high as low. MgO's was about 3 eV too low, and that of an oxide of Al and Ti 1.5 eV too high. So a change in the barrier for electrons between insulators was no better than predicting none.", "caveats": ["By our own rule, a cell is partly crystallised if its cations' strongest Bragg peak is over half a perfect crystal's. Glassy ones have 0.15 to 0.4 of it, and some lie between.", "The hybrid's gaps of these glasses can miss those of real films by about 2 eV either way. Silica's is 9.9 eV against a measured 8.9 (Afanas'ev and Stesmans, 2000), and MgO's barriers on GaN are 2.3 eV for holes and 0.1 for electrons, against a measured 1.2 and 2.8 (Supardan and colleagues, 2019)."], "quench_ps": 13.8, "partly_crystallised": false, "strongest_bragg_peak_of_the_cations": 0.263, "barriers_ev": {"electrons": 1.652, "holes": 1.066}, "r2scan_gap_at_one_k_point_ev": 2.318, "largest_force_left_ev_angstrom": 0.081, "structure_from_learned_potential": {"lattice_angstrom": [[9.567, 5.524, 0.0], [-9.567, 5.524, 0.0], [0.0, 0.0, 46.547]], "sites_fractional": [["Ga", 0.9986, 0.4988, 0.603], ["Ga", 0.1658, 0.8323, 0.6014], ["Ga", 0.003, 0.0058, 0.6023], ["Ga", 0.1649, 0.3353, 0.6056], ["Ga", 0.3336, 0.6667, 0.6027], ["Ga", 0.3343, 0.1679, 0.5955], ["Ga", 0.499, 0.5022, 0.6053], ["Ga", 0.6655, 0.8334, 0.6033], ["Ga", 0.5022, 0.9986, 0.6022], ["Ga", 0.6678, 0.3336, 0.6035], ["Ga", 0.8304, 0.6667, 0.6009], ["Ga", 0.8327, 0.1692, 0.6047], ["N", 0.1658, 0.6653, 0.5887], ["N", 0.3341, 0.0004, 0.5888], ["N", 0.1691, 0.1727, 0.5887], ["N", 0.3313, 0.4978, 0.59], ["N", 0.4987, 0.8316, 0.5882], ["N", 0.5014, 0.3363, 0.5896], ["N", 0.6632, 0.6652, 0.5887], ["N", 0.8341, 0.0027, 0.5901], ["N", 0.6668, 0.1678, 0.5888], ["N", 0.8331, 0.5001, 0.5888], ["N", 0.9995, 0.8362, 0.5886], ["N", 0.0006, 0.3333, 0.5896], ["Ga", 0.1665, 0.6656, 0.5469], ["Ga", 0.3338, 0.9985, 0.5461], ["Ga", 0.1653, 0.168, 0.5463], ["Ga", 0.333, 0.4994, 0.5479], ["Ga", 0.4999, 0.8325, 0.5469], ["Ga", 0.5026, 0.3363, 0.5467], ["Ga", 0.6656, 0.6665, 0.5471], ["Ga", 0.8327, 0.0004, 0.5477], ["Ga", 0.6674, 0.1671, 0.5472], ["Ga", 0.8338, 0.4999, 0.547], ["Ga", 0.9997, 0.8336, 0.5468], ["Ga", 0.0001, 0.3331, 0.5476], ["N", 0.0, 0.5, 0.5332], ["N", 0.1667, 0.8333, 0.5332], ["N", 0.0, 0.0, 0.5332], ["N", 0.1667, 0.3333, 0.5332], ["N", 0.3333, 0.6667, 0.5332], ["N", 0.3333, 0.1667, 0.5332], ["N", 0.5, 0.5, 0.5332], ["N", 0.6667, 0.8333, 0.5332], ["N", 0.5, 0.0, 0.5332], ["N", 0.6667, 0.3333, 0.5332], ["N", 0.8333, 0.6667, 0.5332], ["N", 0.8333, 0.1667, 0.5332], ["Ga", 0.0, 0.5, 0.4912], ["Ga", 0.1667, 0.8333, 0.4912], ["Ga", 0.0, 0.0, 0.4912], ["Ga", 0.1667, 0.3333, 0.4912], ["Ga", 0.3333, 0.6667, 0.4912], ["Ga", 0.3333, 0.1667, 0.4912], ["Ga", 0.5, 0.5, 0.4912], ["Ga", 0.6667, 0.8333, 0.4912], ["Ga", 0.5, 0.0, 0.4912], ["Ga", 0.6667, 0.3333, 0.4912], ["Ga", 0.8333, 0.6667, 0.4912], ["Ga", 0.8333, 0.1667, 0.4912], ["N", 0.1667, 0.6667, 0.4774], ["N", 0.3333, 1.0, 0.4774], ["N", 0.1667, 0.1667, 0.4774], ["N", 0.3333, 0.5, 0.4774], ["N", 0.5, 0.8333, 0.4774], ["N", 0.5, 0.3333, 0.4774], ["N", 0.6667, 0.6667, 0.4774], ["N", 0.8333, 1.0, 0.4774], ["N", 0.6667, 0.1667, 0.4774], ["N", 0.8333, 0.5, 0.4774], ["N", 0.0, 0.8333, 0.4774], ["N", 1.0, 0.3333, 0.4774], ["Ga", 0.1667, 0.6667, 0.4354], ["Ga", 0.3333, 1.0, 0.4354], ["Ga", 0.1667, 0.1667, 0.4354], ["Ga", 0.3333, 0.5, 0.4354], ["Ga", 0.5, 0.8333, 0.4354], ["Ga", 0.5, 0.3333, 0.4354], ["Ga", 0.6667, 0.6667, 0.4354], ["Ga", 0.8333, 1.0, 0.4354], ["Ga", 0.6667, 0.1667, 0.4354], ["Ga", 0.8333, 0.5, 0.4354], ["Ga", 0.0, 0.8333, 0.4354], ["Ga", 1.0, 0.3333, 0.4354], ["N", 0.0, 0.5, 0.4216], ["N", 0.1667, 0.8333, 0.4216], ["N", 0.0, 0.0, 0.4216], ["N", 0.1667, 0.3333, 0.4216], ["N", 0.3333, 0.6667, 0.4216], ["N", 0.3333, 0.1667, 0.4216], ["N", 0.5, 0.5, 0.4216], ["N", 0.6667, 0.8333, 0.4216], ["N", 0.5, 0.0, 0.4216], ["N", 0.6667, 0.3333, 0.4216], ["N", 0.8333, 0.6667, 0.4216], ["N", 0.8333, 0.1667, 0.4216], ["Ga", 0.0, 0.5, 0.3796], ["Ga", 0.1667, 0.8333, 0.3796], ["Ga", 0.0, 0.0, 0.3796], ["Ga", 0.1667, 0.3333, 0.3796], ["Ga", 0.3333, 0.6667, 0.3796], ["Ga", 0.3333, 0.1667, 0.3796], ["Ga", 0.5, 0.5, 0.3796], ["Ga", 0.6667, 0.8333, 0.3796], ["Ga", 0.5, 0.0, 0.3796], ["Ga", 0.6667, 0.3333, 0.3796], ["Ga", 0.8333, 0.6667, 0.3796], ["Ga", 0.8333, 0.1667, 0.3796], ["N", 0.1667, 0.6667, 0.3658], ["N", 0.3333, 1.0, 0.3658], ["N", 0.1667, 0.1667, 0.3658], ["N", 0.3333, 0.5, 0.3658], ["N", 0.5, 0.8333, 0.3658], ["N", 0.5, 0.3333, 0.3658], ["N", 0.6667, 0.6667, 0.3658], ["N", 0.8333, 1.0, 0.3658], ["N", 0.6667, 0.1667, 0.3658], ["N", 0.8333, 0.5, 0.3658], ["N", 0.0, 0.8333, 0.3658], ["N", 1.0, 0.3333, 0.3658], ["H", 0.3333, 1.0, 0.3439], ["H", 0.1667, 0.1667, 0.3439], ["H", 0.3333, 0.5, 0.3439], ["H", 0.5, 0.8333, 0.3439], ["H", 0.6667, 0.6667, 0.3439], ["H", 0.6667, 0.1667, 0.3439], ["H", 0.8333, 0.5, 0.3439], ["H", 0.0, 0.8333, 0.3439], ["H", 1.0, 0.3333, 0.3439], ["Ga", 0.0041, 0.501, 0.9998], ["Ga", 0.1711, 0.835, 0.0008], ["Ga", 0.0064, 0.0058, 0.002], ["Ga", 0.1723, 0.3352, 0.9997], ["Ga", 0.338, 0.671, 0.0007], ["Ga", 0.3399, 0.169, 0.9989], ["Ga", 0.5021, 0.4994, 0.0024], ["Ga", 0.6733, 0.8353, 0.0004], ["Ga", 0.5099, 0.0018, 0.0015], ["Ga", 0.6695, 0.3381, 0.9968], ["Ga", 0.8367, 0.6658, 0.9981], ["Ga", 0.8388, 0.1684, 0.9993], ["N", 0.1688, 0.6669, 0.0141], ["N", 0.3403, 0.0031, 0.0134], ["N", 0.1758, 0.1711, 0.0139], ["N", 0.3346, 0.5023, 0.0144], ["N", 0.5062, 0.834, 0.0144], ["N", 0.5036, 0.3317, 0.0138], ["N", 0.6719, 0.6674, 0.0135], ["N", 0.8382, 0.0039, 0.0146], ["N", 0.674, 0.1739, 0.0128], ["N", 0.8372, 0.5011, 0.0128], ["N", 0.0028, 0.834, 0.0133], ["N", 0.0046, 0.3346, 0.0131], ["Ga", 0.1667, 0.6663, 0.0559], ["Ga", 0.3343, 0.0009, 0.0556], ["Ga", 0.1686, 0.1678, 0.0559], ["Ga", 0.333, 0.5001, 0.056], ["Ga", 0.5008, 0.8332, 0.0561], ["Ga", 0.5007, 0.3322, 0.0556], ["Ga", 0.6681, 0.6672, 0.0556], ["Ga", 0.8337, 0.0009, 0.0561], ["Ga", 0.6684, 0.1689, 0.0552], ["Ga", 0.8334, 0.5, 0.055], ["Ga", 0.9998, 0.8326, 0.0555], ["Ga", 0.0005, 0.3334, 0.0554], ["N", 0.0, 0.5, 0.0695], ["N", 0.1667, 0.8333, 0.0695], ["N", 0.0, 0.0, 0.0695], ["N", 0.1667, 0.3333, 0.0695], ["N", 0.3333, 0.6667, 0.0695], ["N", 0.3333, 0.1667, 0.0695], ["N", 0.5, 0.5, 0.0695], ["N", 0.6667, 0.8333, 0.0695], ["N", 0.5, 0.0, 0.0695], ["N", 0.6667, 0.3333, 0.0695], ["N", 0.8333, 0.6667, 0.0695], ["N", 0.8333, 0.1667, 0.0695], ["Ga", 0.0, 0.5, 0.1116], ["Ga", 0.1667, 0.8333, 0.1116], ["Ga", 0.0, 0.0, 0.1116], ["Ga", 0.1667, 0.3333, 0.1116], ["Ga", 0.3333, 0.6667, 0.1116], ["Ga", 0.3333, 0.1667, 0.1116], ["Ga", 0.5, 0.5, 0.1116], ["Ga", 0.6667, 0.8333, 0.1116], ["Ga", 0.5, 0.0, 0.1116], ["Ga", 0.6667, 0.3333, 0.1116], ["Ga", 0.8333, 0.6667, 0.1116], ["Ga", 0.8333, 0.1667, 0.1116], ["N", 0.1667, 0.6667, 0.1253], ["N", 0.3333, 1.0, 0.1253], ["N", 0.1667, 0.1667, 0.1253], ["N", 0.3333, 0.5, 0.1253], ["N", 0.5, 0.8333, 0.1253], ["N", 0.5, 0.3333, 0.1253], ["N", 0.6667, 0.6667, 0.1253], ["N", 0.8333, 1.0, 0.1253], ["N", 0.6667, 0.1667, 0.1253], ["N", 0.8333, 0.5, 0.1253], ["N", 0.0, 0.8333, 0.1253], ["N", 1.0, 0.3333, 0.1253], ["Ga", 0.1667, 0.6667, 0.1674], ["Ga", 0.3333, 1.0, 0.1674], ["Ga", 0.1667, 0.1667, 0.1674], ["Ga", 0.3333, 0.5, 0.1674], ["Ga", 0.5, 0.8333, 0.1674], ["Ga", 0.5, 0.3333, 0.1674], ["Ga", 0.6667, 0.6667, 0.1674], ["Ga", 0.8333, 1.0, 0.1674], ["Ga", 0.6667, 0.1667, 0.1674], ["Ga", 0.8333, 0.5, 0.1674], ["Ga", 0.0, 0.8333, 0.1674], ["Ga", 1.0, 0.3333, 0.1674], ["N", 0.0, 0.5, 0.1811], ["N", 0.1667, 0.8333, 0.1811], ["N", 0.0, 0.0, 0.1811], ["N", 0.1667, 0.3333, 0.1811], ["N", 0.3333, 0.6667, 0.1811], ["N", 0.3333, 0.1667, 0.1811], ["N", 0.5, 0.5, 0.1811], ["N", 0.6667, 0.8333, 0.1811], ["N", 0.5, 0.0, 0.1811], ["N", 0.6667, 0.3333, 0.1811], ["N", 0.8333, 0.6667, 0.1811], ["N", 0.8333, 0.1667, 0.1811], ["Ga", 0.0, 0.5, 0.2232], ["Ga", 0.1667, 0.8333, 0.2232], ["Ga", 0.0, 0.0, 0.2232], ["Ga", 0.1667, 0.3333, 0.2232], ["Ga", 0.3333, 0.6667, 0.2232], ["Ga", 0.3333, 0.1667, 0.2232], ["Ga", 0.5, 0.5, 0.2232], ["Ga", 0.6667, 0.8333, 0.2232], ["Ga", 0.5, 0.0, 0.2232], ["Ga", 0.6667, 0.3333, 0.2232], ["Ga", 0.8333, 0.6667, 0.2232], ["Ga", 0.8333, 0.1667, 0.2232], ["N", 0.1667, 0.6667, 0.2369], ["N", 0.3333, 1.0, 0.2369], ["N", 0.1667, 0.1667, 0.2369], ["N", 0.3333, 0.5, 0.2369], ["N", 0.5, 0.8333, 0.2369], ["N", 0.5, 0.3333, 0.2369], ["N", 0.6667, 0.6667, 0.2369], ["N", 0.8333, 1.0, 0.2369], ["N", 0.6667, 0.1667, 0.2369], ["N", 0.8333, 0.5, 0.2369], ["N", 0.0, 0.8333, 0.2369], ["N", 1.0, 0.3333, 0.2369], ["H", 0.3333, 1.0, 0.2589], ["H", 0.1667, 0.1667, 0.2589], ["H", 0.3333, 0.5, 0.2589], ["H", 0.5, 0.8333, 0.2589], ["H", 0.6667, 0.6667, 0.2589], ["H", 0.6667, 0.1667, 0.2589], ["H", 0.8333, 0.5, 0.2589], ["H", 0.0, 0.8333, 0.2589], ["H", 1.0, 0.3333, 0.2589], ["O", 0.7972, 0.9215, 0.9091], ["O", 0.9954, 0.4979, 0.6433], ["Sc", 0.6091, 0.1748, 0.8184], ["O", 0.5154, 0.7725, 0.868], ["O", 0.1581, 0.8238, 0.6405], ["Sc", 0.2426, 0.6635, 0.7295], ["Sc", 0.4533, 0.6074, 0.8359], ["O", 0.599, 0.059, 0.9038], ["O", 0.8117, 0.3343, 0.6925], ["O", 0.3016, 0.5237, 0.7473], ["Sc", 0.0023, 0.3297, 0.9357], ["O", 0.1607, 0.5155, 0.6914], ["O", 0.2494, 0.5095, 0.8507], ["O", 0.4741, 0.4763, 0.964], ["Sc", 0.2375, 0.3517, 0.7714], ["Sc", 0.28, 0.98, 0.8283], ["Sc", 0.9871, 0.4241, 0.7882], ["Sc", 0.9925, 0.7942, 0.7179], ["O", 0.8445, 0.1707, 0.9587], ["O", 0.1535, 0.3277, 0.646], ["O", 0.325, 0.6616, 0.6427], ["O", 0.9003, 0.9432, 0.7988], ["O", 0.4284, 0.0527, 0.7403], ["O", 0.6696, 0.3706, 0.9578], ["O", 0.4968, 0.6659, 0.6881], ["O", 0.7246, 0.3372, 0.846], ["Sc", 0.6508, 0.1564, 0.6653], ["O", 0.4263, 0.7972, 0.752], ["Sc", 0.7868, 0.5483, 0.8401], ["O", 0.6355, 0.2852, 0.7807], ["O", 0.2448, 0.8116, 0.8531], ["O", 0.8085, 0.9307, 0.7483], ["Sc", 0.0004, 0.8421, 0.6586], ["O", 0.8424, 0.8966, 0.8539], ["Sc", 0.3272, 0.9847, 0.7033], ["O", 0.0487, 0.026, 0.6409], ["Ti", 0.7882, 0.788, 0.7755], ["O", 0.1205, 0.9934, 0.8522], ["O", 0.6498, 0.8161, 0.6421], ["Ti", 0.4592, 0.2075, 0.7624], ["O", 0.3192, 0.8045, 0.693], ["Sc", 0.9839, 0.331, 0.6715], ["O", 0.6835, 0.0601, 0.801], ["Sc", 0.6944, 0.2649, 0.8867], ["Sc", 0.664, 0.674, 0.6685], ["Sc", 0.3792, 0.5458, 0.9389], ["O", 0.3077, 0.2229, 0.767], ["O", 0.9326, 0.7189, 0.8593], ["O", 0.3383, 0.6735, 0.9608], ["O", 0.9949, 0.6791, 0.6853], ["Sc", 0.4483, 0.9099, 0.8764], ["O", 0.1998, 0.5106, 0.9149], ["O", 0.8678, 0.344, 0.9097], ["Sc", 0.8479, 0.0838, 0.778], ["Sc", 0.1963, 0.6423, 0.828], ["O", 0.829, 0.6714, 0.6407], ["O", 0.647, 0.9964, 0.6903], ["O", 0.5149, 0.9909, 0.6408], ["Sc", 0.5379, 0.4148, 0.9295], ["O", 0.067, 0.9568, 0.911], ["O", 0.1349, 0.767, 0.7396], ["O", 0.168, 0.604, 0.7829], ["O", 0.5284, 0.9998, 0.9617], ["Sc", 0.7474, 0.3202, 0.7371], ["Sc", 0.1624, 0.6687, 0.6646], ["Sc", 0.9741, 0.0214, 0.8834], ["Sc", 0.0155, 0.6892, 0.7782], ["O", 0.402, 0.7324, 0.8122], ["O", 0.6822, 0.4264, 0.902], ["O", 0.6002, 0.705, 0.7791], ["O", 0.7053, 0.8587, 0.9614], ["O", 0.4662, 0.1477, 0.6815], ["O", 0.3653, 0.4849, 0.7995], ["Ti", 0.9568, 0.859, 0.8297], ["Sc", 0.1784, 0.1689, 0.937], ["O", 0.6703, 0.336, 0.6429], ["O", 0.9845, 0.1689, 0.6947], ["O", 0.9788, 0.5441, 0.8196], ["O", 0.8455, 0.672, 0.9577], ["O", 0.0198, 0.0213, 0.9626], ["Ti", 0.4136, 0.6551, 0.7768], ["Sc", 0.5395, 0.9936, 0.7658], ["O", 0.0191, 0.6573, 0.9116], ["O", 0.6201, 0.5922, 0.8502], ["O", 0.8363, 0.6877, 0.8062], ["O", 0.8502, 0.8408, 0.6901], ["Sc", 0.2184, 0.3938, 0.8861], ["O", 0.5591, 0.3218, 0.7311], ["Sc", 0.5022, 0.8324, 0.6672], ["O", 0.3161, 0.3212, 0.6899], ["Sc", 0.8085, 0.9927, 0.7072], ["O", 0.3359, 0.339, 0.9113], ["O", 0.8334, 0.1928, 0.6436], ["O", 0.0549, 0.2159, 0.9021], ["Sc", 0.1049, 0.819, 0.8857], ["O", 0.4914, 0.5, 0.6446], ["Sc", 0.177, 0.6743, 0.936], ["Sc", 0.6906, 0.0079, 0.9377], ["O", 0.8761, 0.7214, 0.7524], ["O", 0.0289, 0.2666, 0.7817], ["O", 0.555, 0.6067, 0.9141], ["Sc", 0.3671, 0.9932, 0.9428], ["O", 0.1404, 0.9782, 0.6946], ["O", 0.4748, 0.0731, 0.8523], ["O", 0.2026, 0.8379, 0.9618], ["O", 0.0088, 0.4992, 0.9588], ["Sc", 0.8744, 0.8549, 0.9422], ["Sc", 0.3314, 0.4984, 0.6704], ["Sc", 0.6663, 0.7425, 0.8813], ["O", 0.1687, 0.3264, 0.9593], ["Sc", 0.8462, 0.5013, 0.9325], ["O", 0.9093, 0.4746, 0.7566], ["Sc", 0.1377, 0.1583, 0.6756], ["Sc", 0.5053, 0.3403, 0.6905], ["O", 0.6834, 0.5218, 0.6887], ["Sc", 0.8225, 0.4999, 0.6666], ["O", 0.3378, 0.1545, 0.9568], ["O", 0.1106, 0.853, 0.8051], ["O", 0.7398, 0.1362, 0.7468], ["O", 0.4227, 0.0577, 0.7953], ["O", 0.2997, 0.8607, 0.9088]]}, "structure_after_r2scan": {"lattice_angstrom": [[9.567, 5.524, 0.0], [-9.567, 5.524, 0.0], [0.0, 0.0, 46.547]], "sites_fractional": [["Ga", 0.9957, 0.4973, 0.6032], ["Ga", 0.1634, 0.8315, 0.6017], ["Ga", 0.0004, 0.0043, 0.6024], ["Ga", 0.1618, 0.3339, 0.6057], ["Ga", 0.3308, 0.6654, 0.6029], ["Ga", 0.3319, 0.1668, 0.5957], ["Ga", 0.4961, 0.5005, 0.6054], ["Ga", 0.6625, 0.8316, 0.6035], ["Ga", 0.4998, 0.9973, 0.6022], ["Ga", 0.6645, 0.3318, 0.6038], ["Ga", 0.8275, 0.6651, 0.6012], ["Ga", 0.8301, 0.168, 0.6048], ["N", 0.1632, 0.6643, 0.5889], ["N", 0.3316, 0.9991, 0.5888], ["N", 0.1666, 0.1715, 0.5889], ["N", 0.3288, 0.4967, 0.5901], ["N", 0.4963, 0.8303, 0.5883], ["N", 0.4992, 0.3353, 0.5896], ["N", 0.6606, 0.6639, 0.5888], ["N", 0.8314, 0.0012, 0.5902], ["N", 0.6645, 0.1667, 0.5889], ["N", 0.8304, 0.4987, 0.589], ["N", 0.9969, 0.8348, 0.5887], ["N", 0.9981, 0.3322, 0.5896], ["Ga", 0.1662, 0.6655, 0.5472], ["Ga", 0.3336, 0.9983, 0.5462], ["Ga", 0.165, 0.168, 0.5464], ["Ga", 0.3326, 0.4993, 0.548], ["Ga", 0.4996, 0.8323, 0.547], ["Ga", 0.5024, 0.3363, 0.5468], ["Ga", 0.6653, 0.6664, 0.5473], ["Ga", 0.8322, 0.0003, 0.5478], ["Ga", 0.6672, 0.167, 0.5474], ["Ga", 0.8335, 0.4998, 0.5472], ["Ga", 0.9992, 0.8334, 0.547], ["Ga", 0.9998, 0.3331, 0.5478], ["N", 0.0, 0.5, 0.5332], ["N", 0.1667, 0.8333, 0.5332], ["N", 0.0, 0.0, 0.5332], ["N", 0.1667, 0.3333, 0.5332], ["N", 0.3333, 0.6667, 0.5332], ["N", 0.3333, 0.1667, 0.5332], ["N", 0.5, 0.5, 0.5332], ["N", 0.6667, 0.8333, 0.5332], ["N", 0.5, 0.0, 0.5332], ["N", 0.6667, 0.3333, 0.5332], ["N", 0.8333, 0.6667, 0.5332], ["N", 0.8333, 0.1667, 0.5332], ["Ga", 0.0, 0.5, 0.4912], ["Ga", 0.1667, 0.8333, 0.4912], ["Ga", 0.0, 0.0, 0.4912], ["Ga", 0.1667, 0.3333, 0.4912], ["Ga", 0.3333, 0.6667, 0.4912], ["Ga", 0.3333, 0.1667, 0.4912], ["Ga", 0.5, 0.5, 0.4912], ["Ga", 0.6667, 0.8333, 0.4912], ["Ga", 0.5, 0.0, 0.4912], ["Ga", 0.6667, 0.3333, 0.4912], ["Ga", 0.8333, 0.6667, 0.4912], ["Ga", 0.8333, 0.1667, 0.4912], ["N", 0.1667, 0.6667, 0.4774], ["N", 0.3333, 1.0, 0.4774], ["N", 0.1667, 0.1667, 0.4774], ["N", 0.3333, 0.5, 0.4774], ["N", 0.5, 0.8333, 0.4774], ["N", 0.5, 0.3333, 0.4774], ["N", 0.6667, 0.6667, 0.4774], ["N", 0.8333, 1.0, 0.4774], ["N", 0.6667, 0.1667, 0.4774], ["N", 0.8333, 0.5, 0.4774], ["N", 0.0, 0.8333, 0.4774], ["N", 1.0, 0.3333, 0.4774], ["Ga", 0.1667, 0.6667, 0.4354], ["Ga", 0.3333, 1.0, 0.4354], ["Ga", 0.1667, 0.1667, 0.4354], ["Ga", 0.3333, 0.5, 0.4354], ["Ga", 0.5, 0.8333, 0.4354], ["Ga", 0.5, 0.3333, 0.4354], ["Ga", 0.6667, 0.6667, 0.4354], ["Ga", 0.8333, 1.0, 0.4354], ["Ga", 0.6667, 0.1667, 0.4354], ["Ga", 0.8333, 0.5, 0.4354], ["Ga", 0.0, 0.8333, 0.4354], ["Ga", 1.0, 0.3333, 0.4354], ["N", 0.0, 0.5, 0.4216], ["N", 0.1667, 0.8333, 0.4216], ["N", 0.0, 0.0, 0.4216], ["N", 0.1667, 0.3333, 0.4216], ["N", 0.3333, 0.6667, 0.4216], ["N", 0.3333, 0.1667, 0.4216], ["N", 0.5, 0.5, 0.4216], ["N", 0.6667, 0.8333, 0.4216], ["N", 0.5, 0.0, 0.4216], ["N", 0.6667, 0.3333, 0.4216], ["N", 0.8333, 0.6667, 0.4216], ["N", 0.8333, 0.1667, 0.4216], ["Ga", 0.0, 0.5, 0.3796], ["Ga", 0.1667, 0.8333, 0.3796], ["Ga", 0.0, 0.0, 0.3796], ["Ga", 0.1667, 0.3333, 0.3796], ["Ga", 0.3333, 0.6667, 0.3796], ["Ga", 0.3333, 0.1667, 0.3796], ["Ga", 0.5, 0.5, 0.3796], ["Ga", 0.6667, 0.8333, 0.3796], ["Ga", 0.5, 0.0, 0.3796], ["Ga", 0.6667, 0.3333, 0.3796], ["Ga", 0.8333, 0.6667, 0.3796], ["Ga", 0.8333, 0.1667, 0.3796], ["N", 0.1667, 0.6667, 0.3658], ["N", 0.3333, 1.0, 0.3658], ["N", 0.1667, 0.1667, 0.3658], ["N", 0.3333, 0.5, 0.3658], ["N", 0.5, 0.8333, 0.3658], ["N", 0.5, 0.3333, 0.3658], ["N", 0.6667, 0.6667, 0.3658], ["N", 0.8333, 1.0, 0.3658], ["N", 0.6667, 0.1667, 0.3658], ["N", 0.8333, 0.5, 0.3658], ["N", 0.0, 0.8333, 0.3658], ["N", 1.0, 0.3333, 0.3658], ["H", 0.3333, 1.0, 0.3439], ["H", 0.1667, 0.1667, 0.3439], ["H", 0.3333, 0.5, 0.3439], ["H", 0.5, 0.8333, 0.3439], ["H", 0.6667, 0.6667, 0.3439], ["H", 0.6667, 0.1667, 0.3439], ["H", 0.8333, 0.5, 0.3439], ["H", 0.0, 0.8333, 0.3439], ["H", 1.0, 0.3333, 0.3439], ["Ga", 0.0015, 0.4992, 0.9998], ["Ga", 0.1706, 0.8345, 0.0002], ["Ga", 0.0038, 0.0039, 0.0018], ["Ga", 0.1701, 0.3335, 0.9996], ["Ga", 0.3355, 0.669, 0.0006], ["Ga", 0.3382, 0.1671, 0.9982], ["Ga", 0.4996, 0.4976, 0.0024], ["Ga", 0.6709, 0.8339, 0.0005], ["Ga", 0.5071, 0.0, 0.0017], ["Ga", 0.6671, 0.3369, 0.9973], ["Ga", 0.8346, 0.6645, 0.9981], ["Ga", 0.8359, 0.1661, 0.9993], ["N", 0.1667, 0.6659, 0.0139], ["N", 0.3386, 0.0022, 0.0134], ["N", 0.1742, 0.1693, 0.0136], ["N", 0.3324, 0.5008, 0.0144], ["N", 0.5036, 0.8321, 0.0144], ["N", 0.501, 0.3299, 0.0139], ["N", 0.6697, 0.6658, 0.0135], ["N", 0.8362, 0.0024, 0.0147], ["N", 0.6719, 0.1722, 0.0129], ["N", 0.8354, 0.5002, 0.0129], ["N", 0.0018, 0.833, 0.0131], ["N", 0.0025, 0.333, 0.0131], ["Ga", 0.1664, 0.6663, 0.0557], ["Ga", 0.334, 0.0009, 0.0555], ["Ga", 0.1686, 0.1677, 0.0556], ["Ga", 0.3326, 0.5, 0.056], ["Ga", 0.5004, 0.8328, 0.0561], ["Ga", 0.5001, 0.3318, 0.0556], ["Ga", 0.6678, 0.6669, 0.0555], ["Ga", 0.8335, 0.0007, 0.0561], ["Ga", 0.668, 0.1686, 0.0551], ["Ga", 0.8332, 0.5, 0.055], ["Ga", 0.9998, 0.8325, 0.0553], ["Ga", 0.0003, 0.3332, 0.0553], ["N", 0.0, 0.5, 0.0695], ["N", 0.1667, 0.8333, 0.0695], ["N", 0.0, 0.0, 0.0695], ["N", 0.1667, 0.3333, 0.0695], ["N", 0.3333, 0.6667, 0.0695], ["N", 0.3333, 0.1667, 0.0695], ["N", 0.5, 0.5, 0.0695], ["N", 0.6667, 0.8333, 0.0695], ["N", 0.5, 0.0, 0.0695], ["N", 0.6667, 0.3333, 0.0695], ["N", 0.8333, 0.6667, 0.0695], ["N", 0.8333, 0.1667, 0.0695], ["Ga", 0.0, 0.5, 0.1116], ["Ga", 0.1667, 0.8333, 0.1116], ["Ga", 0.0, 0.0, 0.1116], ["Ga", 0.1667, 0.3333, 0.1116], ["Ga", 0.3333, 0.6667, 0.1116], ["Ga", 0.3333, 0.1667, 0.1116], ["Ga", 0.5, 0.5, 0.1116], ["Ga", 0.6667, 0.8333, 0.1116], ["Ga", 0.5, 0.0, 0.1116], ["Ga", 0.6667, 0.3333, 0.1116], ["Ga", 0.8333, 0.6667, 0.1116], ["Ga", 0.8333, 0.1667, 0.1116], ["N", 0.1667, 0.6667, 0.1253], ["N", 0.3333, 1.0, 0.1253], ["N", 0.1667, 0.1667, 0.1253], ["N", 0.3333, 0.5, 0.1253], ["N", 0.5, 0.8333, 0.1253], ["N", 0.5, 0.3333, 0.1253], ["N", 0.6667, 0.6667, 0.1253], ["N", 0.8333, 1.0, 0.1253], ["N", 0.6667, 0.1667, 0.1253], ["N", 0.8333, 0.5, 0.1253], ["N", 0.0, 0.8333, 0.1253], ["N", 1.0, 0.3333, 0.1253], ["Ga", 0.1667, 0.6667, 0.1674], ["Ga", 0.3333, 1.0, 0.1674], ["Ga", 0.1667, 0.1667, 0.1674], ["Ga", 0.3333, 0.5, 0.1674], ["Ga", 0.5, 0.8333, 0.1674], ["Ga", 0.5, 0.3333, 0.1674], ["Ga", 0.6667, 0.6667, 0.1674], ["Ga", 0.8333, 1.0, 0.1674], ["Ga", 0.6667, 0.1667, 0.1674], ["Ga", 0.8333, 0.5, 0.1674], ["Ga", 0.0, 0.8333, 0.1674], ["Ga", 1.0, 0.3333, 0.1674], ["N", 0.0, 0.5, 0.1811], ["N", 0.1667, 0.8333, 0.1811], ["N", 0.0, 0.0, 0.1811], ["N", 0.1667, 0.3333, 0.1811], ["N", 0.3333, 0.6667, 0.1811], ["N", 0.3333, 0.1667, 0.1811], ["N", 0.5, 0.5, 0.1811], ["N", 0.6667, 0.8333, 0.1811], ["N", 0.5, 0.0, 0.1811], ["N", 0.6667, 0.3333, 0.1811], ["N", 0.8333, 0.6667, 0.1811], ["N", 0.8333, 0.1667, 0.1811], ["Ga", 0.0, 0.5, 0.2232], ["Ga", 0.1667, 0.8333, 0.2232], ["Ga", 0.0, 0.0, 0.2232], ["Ga", 0.1667, 0.3333, 0.2232], ["Ga", 0.3333, 0.6667, 0.2232], ["Ga", 0.3333, 0.1667, 0.2232], ["Ga", 0.5, 0.5, 0.2232], ["Ga", 0.6667, 0.8333, 0.2232], ["Ga", 0.5, 0.0, 0.2232], ["Ga", 0.6667, 0.3333, 0.2232], ["Ga", 0.8333, 0.6667, 0.2232], ["Ga", 0.8333, 0.1667, 0.2232], ["N", 0.1667, 0.6667, 0.2369], ["N", 0.3333, 1.0, 0.2369], ["N", 0.1667, 0.1667, 0.2369], ["N", 0.3333, 0.5, 0.2369], ["N", 0.5, 0.8333, 0.2369], ["N", 0.5, 0.3333, 0.2369], ["N", 0.6667, 0.6667, 0.2369], ["N", 0.8333, 1.0, 0.2369], ["N", 0.6667, 0.1667, 0.2369], ["N", 0.8333, 0.5, 0.2369], ["N", 0.0, 0.8333, 0.2369], ["N", 1.0, 0.3333, 0.2369], ["H", 0.3333, 1.0, 0.2589], ["H", 0.1667, 0.1667, 0.2589], ["H", 0.3333, 0.5, 0.2589], ["H", 0.5, 0.8333, 0.2589], ["H", 0.6667, 0.6667, 0.2589], ["H", 0.6667, 0.1667, 0.2589], ["H", 0.8333, 0.5, 0.2589], ["H", 0.0, 0.8333, 0.2589], ["H", 1.0, 0.3333, 0.2589], ["O", 0.7853, 0.9174, 0.9089], ["O", 0.989, 0.4951, 0.6433], ["Sc", 0.5941, 0.1641, 0.8183], ["O", 0.5025, 0.7627, 0.8684], ["O", 0.152, 0.8222, 0.6407], ["Sc", 0.2334, 0.6585, 0.7287], ["Sc", 0.4423, 0.601, 0.8355], ["O", 0.5735, 0.0496, 0.9055], ["O", 0.804, 0.3296, 0.6924], ["O", 0.2857, 0.5173, 0.7473], ["Sc", 0.9942, 0.3239, 0.9357], ["O", 0.1534, 0.5122, 0.6912], ["O", 0.2384, 0.502, 0.8512], ["O", 0.4635, 0.4673, 0.9645], ["Sc", 0.2226, 0.3449, 0.7711], ["Sc", 0.2645, 0.9709, 0.8279], ["Sc", 0.9711, 0.4142, 0.7886], ["Sc", 0.9801, 0.7895, 0.7179], ["O", 0.839, 0.1645, 0.959], ["O", 0.1473, 0.3254, 0.646], ["O", 0.3182, 0.6583, 0.6426], ["O", 0.8842, 0.932, 0.7992], ["O", 0.4171, 0.0465, 0.74], ["O", 0.6632, 0.3675, 0.9584], ["O", 0.4889, 0.6619, 0.6882], ["O", 0.7072, 0.325, 0.8462], ["Sc", 0.6444, 0.1526, 0.6654], ["O", 0.4131, 0.7907, 0.7523], ["Sc", 0.7752, 0.537, 0.8398], ["O", 0.6262, 0.271, 0.7797], ["O", 0.2302, 0.802, 0.8532], ["O", 0.7965, 0.9211, 0.7485], ["Sc", 0.9933, 0.8395, 0.6589], ["O", 0.8278, 0.8849, 0.8542], ["Sc", 0.3172, 0.9799, 0.7028], ["O", 0.0418, 0.023, 0.641], ["Ti", 0.7729, 0.7773, 0.7758], ["O", 0.1054, 0.9837, 0.8522], ["O", 0.6428, 0.812, 0.6421], ["Ti", 0.4481, 0.2016, 0.762], ["O", 0.3121, 0.8007, 0.6929], ["Sc", 0.9768, 0.3276, 0.6718], ["O", 0.6692, 0.0498, 0.8008], ["Sc", 0.6796, 0.2547, 0.887], ["Sc", 0.6571, 0.6708, 0.6688], ["Sc", 0.3661, 0.5337, 0.9391], ["O", 0.298, 0.2196, 0.7672], ["O", 0.918, 0.708, 0.8596], ["O", 0.3287, 0.6639, 0.961], ["O", 0.9879, 0.6763, 0.6852], ["Sc", 0.4314, 0.8977, 0.8758], ["O", 0.1881, 0.5018, 0.9151], ["O", 0.8527, 0.3296, 0.9102], ["Sc", 0.835, 0.074, 0.7782], ["Sc", 0.18, 0.6306, 0.8285], ["O", 0.8223, 0.6684, 0.6409], ["O", 0.6397, 0.9926, 0.6901], ["O", 0.508, 0.9877, 0.6408], ["Sc", 0.5298, 0.4112, 0.9297], ["O", 0.0509, 0.946, 0.9108], ["O", 0.1224, 0.7584, 0.7393], ["O", 0.1513, 0.5941, 0.7837], ["O", 0.5237, 0.994, 0.9622], ["Sc", 0.7361, 0.3119, 0.7371], ["Sc", 0.1552, 0.666, 0.6643], ["Sc", 0.9619, 0.0139, 0.8829], ["Sc", 0.0039, 0.6803, 0.7774], ["O", 0.3856, 0.7242, 0.8126], ["O", 0.6727, 0.418, 0.9024], ["O", 0.5849, 0.6978, 0.7808], ["O", 0.7005, 0.8566, 0.9616], ["O", 0.4602, 0.1432, 0.682], ["O", 0.3477, 0.4765, 0.7996], ["Ti", 0.9411, 0.847, 0.8296], ["Sc", 0.17, 0.1621, 0.9368], ["O", 0.6624, 0.3327, 0.6431], ["O", 0.9763, 0.1652, 0.6951], ["O", 0.9613, 0.5299, 0.8207], ["O", 0.8401, 0.6689, 0.9579], ["O", 0.0131, 0.016, 0.9625], ["Ti", 0.3975, 0.6477, 0.7772], ["Sc", 0.5285, 0.9887, 0.7654], ["O", 0.0083, 0.6487, 0.912], ["O", 0.6059, 0.5822, 0.8506], ["O", 0.8207, 0.6771, 0.8065], ["O", 0.8415, 0.8366, 0.6904], ["Sc", 0.2076, 0.3858, 0.8861], ["O", 0.5494, 0.3163, 0.7309], ["Sc", 0.4946, 0.8286, 0.6671], ["O", 0.3093, 0.3168, 0.6896], ["Sc", 0.7994, 0.9891, 0.7078], ["O", 0.3269, 0.3357, 0.9119], ["O", 0.8275, 0.1907, 0.6436], ["O", 0.0467, 0.208, 0.9027], ["Sc", 0.0912, 0.8087, 0.8855], ["O", 0.485, 0.4961, 0.6447], ["Sc", 0.1699, 0.67, 0.936], ["Sc", 0.6842, 0.0028, 0.9375], ["O", 0.8654, 0.7149, 0.7526], ["O", 0.0148, 0.2583, 0.7825], ["O", 0.5478, 0.6006, 0.9152], ["Sc", 0.3709, 0.9916, 0.9408], ["O", 0.1303, 0.9744, 0.6947], ["O", 0.4594, 0.0608, 0.8519], ["O", 0.2053, 0.8376, 0.9615], ["O", 0.0007, 0.4932, 0.959], ["Sc", 0.8674, 0.8505, 0.9417], ["Sc", 0.3238, 0.4941, 0.6704], ["Sc", 0.6537, 0.7327, 0.8815], ["O", 0.163, 0.3215, 0.9593], ["Sc", 0.8368, 0.4931, 0.9327], ["O", 0.8961, 0.4673, 0.757], ["Sc", 0.1295, 0.1544, 0.6759], ["Sc", 0.4988, 0.3365, 0.6899], ["O", 0.6772, 0.5187, 0.689], ["Sc", 0.8161, 0.4968, 0.6668], ["O", 0.3327, 0.148, 0.9563], ["O", 0.0952, 0.8408, 0.8055], ["O", 0.7303, 0.1269, 0.7463], ["O", 0.4083, 0.0534, 0.7952], ["O", 0.2864, 0.8496, 0.9084]]}, "definitions": "The barrier for holes is the channel's valence edge less the insulator's, and that for electrons is the insulator's conduction edge less the channel's. By our own rule, the glass's valence edge passes over one filled level for every 20 anions, which in oxides usually puts it 0.2 to 0.7 eV under the highest, and with nitrogen can put it further. Its conduction edge passes over up to as many empty levels that are spread over fewer than ten atoms.", "run_times": ["r²SCAN and HSE06 on the channel's crystal (4 atoms): 11 s on 16 vCPUs (Intel Xeon).", "melt, quench and vibrations of the glass with PET-MAD, 6 runs (107 atoms): 843 to 2,579 s each on 4 vCPUs (AMD EPYC, Intel Xeon).", "r²SCAN relaxation of the glass in the DFT code, 6 runs (107 atoms): 112 to 382 s each on 16 vCPUs (AMD EPYC, Intel Xeon).", "levels of the glass in the DFT code, once with HSE06 and twice with dielectric-dependent PBE0, 6 runs (107 atoms): 259 to 452 s each on 16 vCPUs (AMD EPYC, Intel Xeon).", "melt and quench of the insulator on the channel with PET-MAD, 10 runs (289 atoms): 601 to 1,512 s each on 16 vCPUs (AMD EPYC, Intel Xeon).", "r²SCAN relaxation of the stack in the DFT code, 10 runs (379 atoms): 376 to 1,057 s each on 16 vCPUs (AMD EPYC, Intel Xeon)."]}